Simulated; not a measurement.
{"material": "ZrRu on InP(110)", "family": "metallic compounds on III–V and II–VI semiconductors", "design": {"semiconductor": "InP", "face": "(110)", "contact": "ZrRu"}, "name": "ZrRu on InP(110)", "semiconductor": "InP", "semiconductor_face": "(110)", "contact": "ZrRu", "contact_structure": "relaxed from COD 1539013", "contact_space_group": "Pm-3m", "spin": "none, so any magnetic order is left out", "terminating_element": null, "segregated_element": null, "method": "Periodic cells of alternating semiconductor and contact, each with two interfaces and its own orientation of the contact, which takes the strain. The learned potential PET-MAD chose each cell's endings and arrangement. Our DFT code then relaxed all but the semiconductor's middle in r²SCAN (PAW, 480 eV). A barrier joins r²SCAN's Fermi level to the bulk's HSE06 band edges through the electrostatic potential in that middle, with spin–orbit coupling in the valence edge. It and the interface energy are means of the cell's two interfaces. The interface energy is against the bulk semiconductor and the strained contact, whose strain energy is the learned potential's, at the chemical potentials given, and against the pure element for any added atoms. A relaxation has settled once its forces are under 0.12 eV/Å and the next step promises under 0.03 eV, or once they are under 0.35 eV/Å and two steps have gained under 0.03 eV.", "check_against_measurements": {"summary": "This method failed its comparison with measurements on such contacts. Against 47 published barriers of cleanly laid contacts on III–V crystals, nearly all pure metals and two on an antimony-covered face, it was 0.30 eV off (root mean square), and 0.19 eV too low on average. The difference between two contacts on one crystal was 0.22 eV off, which is worse than the 0.17 eV of predicting none, though the difference between two semiconductors under one metal did beat that. These compounds, the ordered alloys and interface energies are unchecked. So these values are this method's, and aren't known to be a real contact's.", "properties": {}}, "notes": ["every interface is clean and at 0 K; the search lets the outer 3 to 4 Å of each crystal mix, which for a reactive metal can take up most or all of the contact, as that may be only 11 Å thick", "the search is short and can miss the lowest arrangement, and the barriers have no image lowering or band bending", "the k-mesh is shifted to leave out the zone's centre, so states at a band's very edge aren't sampled; a negative barrier means that the Fermi level lies in the band, and its size is rough", "VASP supplied the band edges' small steps from the k-mesh to the true extrema, and the spin–orbit shift"], "caution": "Some of these results are doubtful; see the notes after them.", "electron_barrier_eV": 0.33, "hole_barrier_eV": 1.01, "hse06_band_gap_eV": 1.34, "interface_energy_J_per_m2": 0.22, "values_are": "means over the cells", "cells_without_a_result": 0, "barrier_standard_error_eV": 0.09, "barrier_standard_error_is": "from these cells' scatter", "chemical_potentials_against_the_elements_eV": {"In": -0.38, "P": -0.38, "Zr": -0.73, "Ru": -0.73}, "cells": [{"contact_face": "(100)", "contact_strains_percent": [4.6, -1.4], "area_angstrom2": 98.6, "formula": "In51P56Ru36Zr46", "electron_barrier_eV": 0.39, "hole_barrier_eV": 0.95, "interface_energy_J_per_m2": 0.18, "rough_electron_barriers_at_the_semiconductors_upper_and_lower_faces_from_the_field_in_its_middle_eV": [0.5, 0.28], "k_mesh": [4, 2, 1], "largest_force_eV_per_angstrom": 0.067, "relaxation_settled": true, "thickest_mixed_layer_angstrom": 2.0, "contact_atoms": 82, "contact_atoms_over_3.6_angstrom_from_the_semiconductors": 49, "structure_from_the_learned_potential": {"lattice_angstrom": [[4.174, 5.904, 0.0], [-12.523, 5.904, 0.0], [-3.026, 4.832, 42.186]], "species": ["Zr", "Zr", "Zr", "Zr", "Zr", "Zr", "Zr", "Zr", "Zr", "Ru", "Ru", "Ru", "Ru", "Ru", "Ru", "Ru", "Ru", "Ru", "Zr", "Zr", "Zr", "Zr", "Zr", "Zr", "Zr", "Zr", "Zr", "P", "P", "P", "P", "P", "P", "P", "P", "In", "Zr", "In", "In", "In", "In", "In", "P", "In", "P", "In", "P", "P", "In", "In", "P", "In", "P", "In", "In", "P", "In", "P", "In", "In", "In", "In", "P", "P", "P", "P", "In", "In", "In", "In", "P", "P", "P", "P", "In", "In", "In", "In", "P", "P", "P", "P", "In", "In", "In", "In", "P", "P", "P", "P", "In", "In", "In", "In", "P", "P", "P", "P", "In", "In", "In", "In", "P", "P", "P", "P", "In", "In", "P", "In", "P", "P", "In", "P", "In", "In", "P", "P", "P", "In", "P", "In", "In", "In", "In", "In", "P", "P", "In", "P", "P", "P", "P", "P", "P", "Zr", "Zr", "Zr", "Zr", "Zr", "Zr", "Zr", "Zr", "Zr", "Ru", "Ru", "Ru", "Ru", "Ru", "Ru", "Ru", "Ru", "Ru", "Zr", "Zr", "Zr", "Zr", "Zr", "Zr", "Zr", "Zr", "Zr", "Ru", "Ru", "Ru", "Ru", "Ru", "Ru", "Ru", "Ru", "Ru", "Zr", "Zr", "Zr", "Zr", "Zr", "Zr", "Zr", "Zr", "Zr", "Ru", "Ru", "Ru", "Ru", "Ru", "Ru", "Ru", "Ru", "Ru"], "cartesian_positions_angstrom": [[-0.202, 4.228, -18.065], [-9.926, 6.174, -18.063], [-2.965, 8.156, -18.022], [-9.48, 9.464, -18.039], [-6.223, 8.802, -17.983], [-3.454, 4.87, -17.967], [-0.646, 0.947, -18.0], [0.284, 7.497, -17.968], [-6.677, 5.54, -17.934], [1.182, 2.249, -16.45], [-5.275, 3.569, -16.411], [-1.581, 6.162, -16.414], [-7.648, 10.754, -16.407], [1.682, 5.578, -16.4], [-8.54, 4.228, -16.384], [-8.077, 7.486, -16.391], [-4.823, 6.847, -16.347], [-2.059, 2.9, -16.354], [-0.22, 4.288, -14.859], [-2.883, 8.22, -14.84], [-9.967, 6.167, -14.843], [-9.594, 9.403, -14.737], [-6.237, 8.785, -14.668], [-3.583, 4.794, -14.59], [-0.54, 1.014, -14.599], [0.273, 7.526, -14.521], [-6.614, 5.577, -14.446], [1.675, 5.498, -13.816], [-1.672, 6.156, -13.773], [-7.652, 10.723, -13.765], [-8.17, 7.508, -13.73], [-8.62, 4.316, -13.716], [-1.928, 2.982, -13.649], [-4.674, 6.996, -13.471], [-5.428, 3.514, -13.102], [-10.599, 8.137, -12.209], [-3.504, 8.89, -11.841], [-2.37, 1.362, -11.623], [-12.31, 5.992, -11.341], [-1.021, 6.728, -11.234], [-8.321, 6.352, -11.125], [-5.283, 6.214, -11.071], [-0.088, 4.692, -9.566], [2.034, 3.13, -9.523], [-8.342, 4.199, -9.509], [-6.285, 8.562, -9.513], [-4.218, 4.521, -9.401], [-8.213, 10.289, -9.391], [-2.048, 3.07, -9.39], [-1.91, 8.719, -9.222], [-10.423, 7.456, -7.423], [-8.384, 5.865, -7.351], [-2.063, 1.504, -7.336], [0.047, 5.882, -7.31], [-12.479, 5.932, -7.309], [-6.29, 7.335, -7.279], [-4.193, 5.898, -7.268], [-2.071, 7.302, -7.183], [-6.262, 8.855, -5.218], [-6.262, 2.952, -5.218], [-10.436, 8.855, -5.218], [-2.087, 2.952, -5.218], [-8.349, 4.428, -5.218], [-4.174, 4.428, -5.218], [-8.349, 10.331, -5.218], [0.0, 4.428, -5.218], [-8.349, 5.904, -3.131], [-4.174, 5.904, -3.131], [-12.524, 5.904, -3.131], [0.0, 5.904, -3.131], [-6.262, 7.38, -3.131], [-2.087, 7.38, -3.131], [-10.436, 7.38, -3.131], [-2.087, 1.476, -3.131], [-6.262, 8.855, -1.044], [-6.262, 2.952, -1.044], [-10.436, 8.855, -1.044], [-2.087, 2.952, -1.044], [-8.349, 4.428, -1.044], [-4.174, 4.428, -1.044], [-8.349, 10.331, -1.044], [0.0, 4.428, -1.044], [-8.349, 5.904, 1.044], [-4.174, 5.904, 1.044], [-12.524, 5.904, 1.044], [0.0, 5.904, 1.044], [-6.262, 7.38, 1.044], [-2.087, 7.38, 1.044], [-10.436, 7.38, 1.044], [-2.087, 1.476, 1.044], [-6.262, 8.855, 3.131], [-6.262, 2.952, 3.131], [-10.436, 8.855, 3.131], [-2.087, 2.952, 3.131], [-8.349, 4.428, 3.131], [-4.174, 4.428, 3.131], [-8.349, 10.331, 3.131], [0.0, 4.428, 3.131], [-8.349, 5.904, 5.218], [-4.174, 5.904, 5.218], [-12.524, 5.904, 5.218], [0.0, 5.904, 5.218], [-6.262, 7.38, 5.218], [-2.087, 7.38, 5.218], [-10.436, 7.38, 5.218], [-2.087, 1.476, 5.218], [-6.315, 2.996, 7.261], [-2.121, 2.979, 7.271], [-0.004, 4.402, 7.274], [-10.401, 8.861, 7.29], [-8.299, 10.32, 7.301], [-8.382, 4.466, 7.331], [-6.236, 8.777, 7.361], [-4.202, 4.447, 7.371], [-0.132, 5.938, 9.299], [0.0, 0.059, 9.323], [-2.166, 1.423, 9.306], [-2.163, 7.428, 9.351], [-10.37, 7.443, 9.431], [-4.189, 5.859, 9.532], [-6.252, 7.359, 9.558], [-8.367, 5.77, 9.586], [2.124, 3.516, 11.096], [-5.477, 9.367, 11.12], [-6.51, 3.148, 11.302], [-2.172, 2.866, 11.356], [-0.26, 4.519, 11.366], [-4.223, 4.376, 11.825], [-7.879, 10.91, 11.938], [-1.825, 7.093, 13.336], [1.552, 6.473, 13.359], [-5.061, 7.69, 13.373], [-8.714, 5.138, 13.459], [-8.379, 8.33, 13.499], [0.958, 3.047, 13.557], [-0.466, 5.08, 14.07], [-4.028, 2.577, 14.198], [-3.76, 5.703, 14.238], [-3.13, 9.091, 14.303], [-6.436, 9.666, 14.334], [2.888, 4.497, 14.376], [-10.276, 6.947, 14.402], [-6.928, 6.467, 14.494], [-0.89, 1.836, 14.611], [-1.81, 7.086, 15.923], [-2.287, 3.795, 15.974], [1.382, 6.427, 15.99], [-5.509, 4.459, 16.0], [-5.033, 7.749, 16.019], [-8.329, 8.356, 16.086], [-8.783, 5.106, 16.093], [1.005, 3.134, 16.111], [-12.039, 5.756, 16.134], [-0.447, 5.116, 17.568], [-4.138, 2.492, 17.592], [-3.673, 5.759, 17.605], [-3.185, 9.044, 17.626], [-6.451, 9.696, 17.69], [2.815, 4.455, 17.695], [-10.179, 7.068, 17.716], [-6.916, 6.419, 17.719], [-0.902, 1.839, 17.763], [-8.776, 5.102, 19.306], [-5.059, 7.73, 19.277], [-5.525, 4.45, 19.277], [-12.031, 5.762, 19.348], [-8.315, 8.389, 19.31], [1.414, 6.42, 19.267], [0.956, 3.146, 19.316], [-1.82, 7.074, 19.218], [-2.291, 3.802, 19.266], [-6.462, 9.704, 20.947], [-6.919, 6.423, 20.946], [-3.211, 9.046, 20.887], [2.816, 4.456, 20.954], [-10.17, 7.08, 20.948], [-0.433, 5.115, 20.871], [-0.899, 1.834, 20.959], [-3.673, 5.765, 20.892], [-4.145, 2.49, 20.88], [-8.782, 5.112, 22.558], [-5.073, 7.735, 22.554], [-5.534, 4.459, 22.54], [-12.029, 5.764, 22.59], [-8.319, 8.391, 22.558], [1.421, 6.419, 22.545], [0.962, 3.143, 22.57], [-1.826, 7.078, 22.493], [-2.291, 3.798, 22.538]]}, "structure_relaxed_in_r2scan": {"lattice_angstrom": [[4.174, 5.904, 0.0], [-12.523, 5.904, 0.0], [-3.026, 4.815, 42.095]], "species": ["Zr", "Zr", "Zr", "Zr", "Zr", "Zr", "Zr", "Zr", "Zr", "Ru", "Ru", "Ru", "Ru", "Ru", "Ru", "Ru", "Ru", "Ru", "Zr", "Zr", "Zr", "Zr", "Zr", "Zr", "Zr", "Zr", "Zr", "P", "P", "P", "P", "P", "P", "P", "P", "In", "Zr", "In", "In", "In", "In", "In", "P", "In", "P", "In", "P", "P", "In", "In", "P", "In", "P", "In", "In", "P", "In", "P", "In", "In", "In", "In", "P", "P", "P", "P", "In", "In", "In", "In", "P", "P", "P", "P", "In", "In", "In", "In", "P", "P", "P", "P", "In", "In", "In", "In", "P", "P", "P", "P", "In", "In", "In", "In", "P", "P", "P", "P", "In", "In", "In", "In", "P", "P", "P", "P", "In", "In", "P", "In", "P", "P", "In", "P", "In", "In", "P", "P", "P", "In", "P", "In", "In", "In", "In", "In", "P", "P", "In", "P", "P", "P", "P", "P", "P", "Zr", "Zr", "Zr", "Zr", "Zr", "Zr", "Zr", "Zr", "Zr", "Ru", "Ru", "Ru", "Ru", "Ru", "Ru", "Ru", "Ru", "Ru", "Zr", "Zr", "Zr", "Zr", "Zr", "Zr", "Zr", "Zr", "Zr", "Ru", "Ru", "Ru", "Ru", "Ru", "Ru", "Ru", "Ru", "Ru", "Zr", "Zr", "Zr", "Zr", "Zr", "Zr", "Zr", "Zr", "Zr", "Ru", "Ru", "Ru", "Ru", "Ru", "Ru", "Ru", "Ru", "Ru"], "cartesian_positions_angstrom": [[-0.198, 4.208, -18.03], [-9.929, 6.165, -18.01], [-2.962, 8.151, -17.992], [-9.472, 9.457, -17.999], [-6.224, 8.803, -17.949], [-3.446, 4.856, -17.918], [-0.659, 0.928, -17.951], [0.281, 7.484, -17.891], [-6.676, 5.545, -17.886], [1.199, 2.232, -16.447], [-5.287, 3.579, -16.393], [-1.584, 6.146, -16.431], [-7.662, 10.766, -16.454], [1.664, 5.524, -16.451], [-8.528, 4.218, -16.439], [-8.076, 7.503, -16.432], [-4.802, 6.852, -16.396], [-2.05, 2.882, -16.367], [-0.233, 4.272, -14.841], [-2.9, 8.187, -14.859], [-9.948, 6.175, -14.791], [-9.588, 9.402, -14.734], [-6.222, 8.764, -14.698], [-3.604, 4.777, -14.533], [-0.572, 0.985, -14.607], [0.258, 7.503, -14.48], [-6.564, 5.623, -14.399], [1.667, 5.485, -13.841], [-1.676, 6.147, -13.785], [-7.639, 10.723, -13.83], [-8.154, 7.528, -13.736], [-8.549, 4.277, -13.867], [-1.951, 2.957, -13.637], [-4.685, 7.002, -13.35], [-5.438, 3.507, -13.104], [-10.627, 8.078, -12.193], [-3.58, 8.902, -11.857], [-2.35, 1.352, -11.59], [-12.32, 5.914, -11.416], [-0.979, 6.724, -11.252], [-8.354, 6.295, -11.209], [-5.41, 6.141, -11.038], [-0.07, 4.721, -9.566], [2.033, 3.152, -9.542], [-8.34, 4.19, -9.508], [-6.28, 8.556, -9.528], [-4.218, 4.521, -9.405], [-8.215, 10.289, -9.406], [-2.035, 3.094, -9.384], [-1.909, 8.704, -9.258], [-10.426, 7.464, -7.425], [-8.389, 5.872, -7.351], [-2.058, 1.519, -7.324], [0.042, 5.9, -7.307], [-12.477, 5.93, -7.318], [-6.3, 7.348, -7.27], [-4.215, 5.896, -7.276], [-2.088, 7.309, -7.191], [-6.262, 8.855, -5.218], [-6.262, 2.952, -5.218], [-10.436, 8.855, -5.218], [-2.087, 2.952, -5.218], [-8.349, 4.428, -5.218], [-4.174, 4.428, -5.218], [-8.349, 10.331, -5.218], [0.0, 4.428, -5.218], [-8.349, 5.904, -3.131], [-4.174, 5.904, -3.131], [-12.524, 5.904, -3.131], [0.0, 5.904, -3.131], [-6.262, 7.38, -3.131], [-2.087, 7.38, -3.131], [-10.436, 7.38, -3.131], [-2.087, 1.476, -3.131], [-6.262, 8.855, -1.044], [-6.262, 2.952, -1.044], [-10.436, 8.855, -1.044], [-2.087, 2.952, -1.044], [-8.349, 4.428, -1.044], [-4.174, 4.428, -1.044], [-8.349, 10.331, -1.044], [0.0, 4.428, -1.044], [-8.349, 5.904, 1.044], [-4.174, 5.904, 1.044], [-12.524, 5.904, 1.044], [0.0, 5.904, 1.044], [-6.262, 7.38, 1.044], [-2.087, 7.38, 1.044], [-10.436, 7.38, 1.044], [-2.087, 1.476, 1.044], [-6.262, 8.855, 3.131], [-6.262, 2.952, 3.131], [-10.436, 8.855, 3.131], [-2.087, 2.952, 3.131], [-8.349, 4.428, 3.131], [-4.174, 4.428, 3.131], [-8.349, 10.331, 3.131], [0.0, 4.428, 3.131], [-8.349, 5.904, 5.218], [-4.174, 5.904, 5.218], [-12.524, 5.904, 5.218], [0.0, 5.904, 5.218], [-6.262, 7.38, 5.218], [-2.087, 7.38, 5.218], [-10.436, 7.38, 5.218], [-2.087, 1.476, 5.218], [-6.33, 3.011, 7.262], [-2.115, 2.971, 7.276], [-0.004, 4.407, 7.273], [-10.366, 8.902, 7.28], [-8.264, 10.362, 7.312], [-8.381, 4.496, 7.326], [-6.216, 8.786, 7.372], [-4.197, 4.445, 7.367], [-0.145, 5.939, 9.3], [0.107, 0.12, 9.345], [-2.142, 1.38, 9.274], [-2.162, 7.452, 9.358], [-10.33, 7.548, 9.427], [-4.194, 5.892, 9.513], [-6.25, 7.393, 9.593], [-8.39, 5.806, 9.618], [2.145, 3.552, 11.181], [-5.492, 9.43, 11.158], [-6.525, 3.098, 11.386], [-2.164, 2.917, 11.249], [-0.262, 4.541, 11.39], [-4.221, 4.316, 11.854], [-7.92, 11.024, 11.956], [-1.828, 7.054, 13.465], [1.538, 6.46, 13.366], [-5.078, 7.631, 13.421], [-8.722, 5.099, 13.455], [-8.399, 8.295, 13.613], [0.924, 3.036, 13.586], [-0.456, 5.073, 14.114], [-4.042, 2.584, 14.178], [-3.771, 5.643, 14.253], [-3.162, 9.039, 14.279], [-6.439, 9.631, 14.255], [2.88, 4.474, 14.344], [-10.308, 6.899, 14.39], [-6.945, 6.418, 14.529], [-0.899, 1.795, 14.641], [-1.794, 7.049, 16.019], [-2.303, 3.771, 16.0], [1.396, 6.43, 16.058], [-5.514, 4.427, 16.03], [-5.049, 7.673, 16.081], [-8.35, 8.321, 16.161], [-8.778, 5.07, 16.113], [0.977, 3.109, 16.15], [-12.061, 5.768, 16.142], [-0.439, 5.094, 17.542], [-4.148, 2.461, 17.562], [-3.672, 5.739, 17.588], [-3.204, 9.008, 17.575], [-6.464, 9.659, 17.606], [2.814, 4.423, 17.644], [-10.177, 7.038, 17.676], [-6.924, 6.388, 17.71], [-0.91, 1.819, 17.762], [-8.782, 5.074, 19.294], [-5.062, 7.713, 19.272], [-5.526, 4.427, 19.262], [-12.028, 5.731, 19.324], [-8.323, 8.365, 19.309], [1.41, 6.396, 19.265], [0.957, 3.127, 19.302], [-1.819, 7.054, 19.227], [-2.293, 3.784, 19.254], [-6.462, 9.678, 20.893], [-6.925, 6.401, 20.928], [-3.215, 9.031, 20.839], [2.815, 4.433, 20.916], [-10.172, 7.057, 20.901], [-0.435, 5.094, 20.838], [-0.9, 1.811, 20.933], [-3.68, 5.751, 20.866], [-4.148, 2.472, 20.841], [-8.782, 5.088, 22.502], [-5.076, 7.715, 22.496], [-5.532, 4.444, 22.474], [-12.029, 5.745, 22.514], [-8.31, 8.37, 22.508], [1.416, 6.403, 22.476], [0.965, 3.134, 22.502], [-1.83, 7.059, 22.446], [-2.294, 3.78, 22.47]]}}, {"contact_face": "(110)", "contact_strains_percent": [4.6, 4.6], "area_angstrom2": 49.3, "formula": "In22P27Ru15Zr18", "electron_barrier_eV": 0.19, "hole_barrier_eV": 1.14, "interface_energy_J_per_m2": 0.17, "rough_electron_barriers_at_the_semiconductors_upper_and_lower_faces_from_the_field_in_its_middle_eV": [-0.05, 0.44], "k_mesh": [4, 4, 1], "largest_force_eV_per_angstrom": 0.072, "relaxation_settled": true, "thickest_mixed_layer_angstrom": 2.9, "contact_atoms": 33, "contact_atoms_over_3.6_angstrom_from_the_semiconductors": 14, "structure_from_the_learned_potential": {"lattice_angstrom": [[0.0, 5.904, 0.0], [-8.349, 0.0, 0.0], [-0.644, -1.675, 36.467]], "species": ["Zr", "Zr", "Zr", "Ru", "Ru", "Ru", "Ru", "Ru", "Zr", "Ru", "Zr", "Zr", "P", "P", "P", "Zr", "In", "P", "In", "P", "In", "In", "P", "P", "In", "P", "In", "In", "In", "P", "P", "In", "In", "P", "P", "In", "In", "P", "P", "In", "In", "P", "P", "In", "In", "P", "P", "In", "In", "P", "P", "In", "In", "P", "P", "P", "In", "P", "Zr", "Zr", "In", "P", "P", "Ru", "P", "Zr", "Zr", "Zr", "Ru", "Ru", "Zr", "Zr", "Zr", "Ru", "Ru", "Ru", "Zr", "Zr", "Zr", "Ru", "Ru", "Ru"], "cartesian_positions_angstrom": [[-2.388, 4.036, -16.87], [-8.024, 0.107, -16.788], [-5.21, 2.012, -16.66], [-8.017, 2.987, -16.731], [-2.447, 1.071, -16.734], [-5.228, 5.008, -16.703], [-3.528, 3.228, -14.737], [-1.075, 4.981, -14.675], [-6.711, 3.949, -14.552], [-6.915, 0.865, -14.502], [-3.855, 0.025, -14.412], [-1.09, 2.006, -14.299], [-5.121, 2.125, -13.644], [-2.389, 4.113, -12.973], [-6.078, 5.488, -12.603], [-0.246, 5.328, -12.069], [-7.194, 2.227, -11.966], [-1.778, 1.442, -11.504], [-3.764, 5.723, -11.29], [0.009, 4.562, -9.472], [-6.33, 2.96, -9.411], [-1.946, 2.929, -9.388], [-4.139, 4.303, -9.273], [-6.263, 1.477, -7.322], [-0.006, 5.9, -7.317], [-2.079, 1.473, -7.298], [-4.173, 5.918, -7.285], [-2.087, 2.952, -5.218], [-6.262, 2.952, -5.218], [-4.174, 4.428, -5.218], [0.0, 4.428, -5.218], [0.0, 0.0, -3.131], [-4.174, 0.0, -3.131], [-2.087, 1.476, -3.131], [-6.262, 1.476, -3.131], [-6.262, 2.952, -1.044], [-2.087, 2.952, -1.044], [0.0, 4.428, -1.044], [-4.174, 4.428, -1.044], [-4.174, 0.0, 1.044], [0.0, 0.0, 1.044], [-6.262, 1.476, 1.044], [-2.087, 1.476, 1.044], [-2.087, 2.952, 3.131], [-6.262, 2.952, 3.131], [-4.174, 4.428, 3.131], [0.0, 4.428, 3.131], [0.0, 0.0, 5.218], [-4.174, 0.0, 5.218], [-2.087, 1.476, 5.218], [-6.262, 1.476, 5.218], [-1.933, 3.012, 7.204], [-6.402, 3.03, 7.244], [-4.169, 4.283, 7.247], [-8.351, 4.624, 7.5], [-2.125, 1.438, 9.158], [-4.189, 5.845, 9.209], [-6.38, 1.458, 9.295], [-8.319, 5.758, 10.033], [-4.232, 2.839, 10.325], [-0.507, 2.784, 10.664], [-6.373, 4.377, 11.164], [-2.323, 4.664, 11.194], [-5.66, 0.706, 11.415], [-4.141, 1.9, 12.764], [-1.549, 0.51, 13.005], [-4.363, 4.632, 12.984], [-7.091, 2.343, 13.024], [-7.374, 5.251, 13.15], [-1.628, 3.364, 13.166], [-0.294, 4.282, 15.275], [-5.886, 0.374, 15.23], [-3.089, 2.36, 15.24], [-0.266, 1.362, 15.262], [-5.853, 3.351, 15.236], [-3.045, 5.293, 15.274], [-7.23, 2.308, 17.512], [-4.49, 4.346, 17.491], [-1.684, 0.37, 17.47], [-7.2, 5.314, 17.487], [-4.498, 1.355, 17.462], [-1.685, 3.311, 17.463]]}, "structure_relaxed_in_r2scan": {"lattice_angstrom": [[0.0, 5.904, 0.0], [-8.349, 0.0, 0.0], [-0.561, -1.64, 36.466]], "species": ["Zr", "Zr", "Zr", "Ru", "Ru", "Ru", "Ru", "Ru", "Zr", "Ru", "Zr", "Zr", "P", "P", "P", "Zr", "In", "P", "In", "P", "In", "In", "P", "P", "In", "P", "In", "In", "In", "P", "P", "In", "In", "P", "P", "In", "In", "P", "P", "In", "In", "P", "P", "In", "In", "P", "P", "In", "In", "P", "P", "In", "In", "P", "P", "P", "In", "P", "Zr", "Zr", "In", "P", "P", "Ru", "P", "Zr", "Zr", "Zr", "Ru", "Ru", "Zr", "Zr", "Zr", "Ru", "Ru", "Ru", "Zr", "Zr", "Zr", "Ru", "Ru", "Ru"], "cartesian_positions_angstrom": [[-2.407, 4.01, -16.901], [-8.009, 0.081, -16.819], [-5.211, 1.974, -16.681], [-8.033, 2.969, -16.804], [-2.448, 1.046, -16.795], [-5.234, 4.948, -16.781], [-3.475, 3.165, -14.759], [-1.094, 4.967, -14.709], [-6.755, 3.923, -14.599], [-6.969, 0.837, -14.5], [-3.93, -0.096, -14.44], [-1.119, 1.966, -14.289], [-5.129, 2.068, -13.737], [-2.375, 4.148, -12.974], [-6.069, 5.413, -12.622], [-0.217, 5.4, -12.099], [-7.108, 2.27, -11.958], [-1.748, 1.47, -11.473], [-3.736, 5.771, -11.312], [0.015, 4.584, -9.495], [-6.334, 2.978, -9.379], [-1.935, 2.963, -9.367], [-4.138, 4.328, -9.296], [-6.267, 1.473, -7.309], [-0.014, 5.906, -7.323], [-2.085, 1.476, -7.291], [-4.171, 5.911, -7.295], [-2.087, 2.952, -5.218], [-6.262, 2.952, -5.218], [-4.174, 4.428, -5.218], [0.0, 4.428, -5.218], [0.0, 0.0, -3.131], [-4.174, 0.0, -3.131], [-2.087, 1.476, -3.131], [-6.262, 1.476, -3.131], [-6.262, 2.952, -1.044], [-2.087, 2.952, -1.044], [0.0, 4.428, -1.044], [-4.174, 4.428, -1.044], [-4.174, 0.0, 1.044], [0.0, 0.0, 1.044], [-6.262, 1.476, 1.044], [-2.087, 1.476, 1.044], [-2.087, 2.952, 3.131], [-6.262, 2.952, 3.131], [-4.174, 4.428, 3.131], [0.0, 4.428, 3.131], [0.0, 0.0, 5.218], [-4.174, 0.0, 5.218], [-2.087, 1.476, 5.218], [-6.262, 1.476, 5.218], [-1.981, 3.035, 7.203], [-6.404, 3.012, 7.26], [-4.211, 4.334, 7.278], [-8.363, 4.617, 7.509], [-2.15, 1.405, 9.106], [-4.242, 5.843, 9.266], [-6.436, 1.537, 9.396], [-8.365, 5.837, 10.0], [-4.302, 2.809, 10.375], [-0.597, 2.809, 10.591], [-6.38, 4.37, 11.086], [-2.285, 4.644, 11.212], [-5.656, 0.675, 11.49], [-4.304, 1.898, 12.948], [-1.527, 0.487, 13.041], [-4.351, 4.623, 12.934], [-7.137, 2.392, 12.902], [-7.429, 5.31, 13.098], [-1.582, 3.31, 13.148], [-0.205, 4.293, 15.243], [-5.817, 0.404, 15.16], [-3.0, 2.403, 15.249], [-0.208, 1.382, 15.243], [-5.761, 3.333, 15.164], [-2.99, 5.302, 15.248], [-7.156, 2.302, 17.468], [-4.422, 4.356, 17.468], [-1.621, 0.374, 17.447], [-7.129, 5.312, 17.446], [-4.442, 1.345, 17.436], [-1.593, 3.33, 17.432]]}}, {"contact_face": "(100)", "contact_strains_percent": [4.6, -1.4], "area_angstrom2": 98.6, "formula": "In49P53Ru36Zr45", "electron_barrier_eV": 0.56, "hole_barrier_eV": 0.77, "interface_energy_J_per_m2": 0.16, "rough_electron_barriers_at_the_semiconductors_upper_and_lower_faces_from_the_field_in_its_middle_eV": [0.47, 0.65], "k_mesh": [4, 4, 1], "largest_force_eV_per_angstrom": 0.11, "relaxation_settled": true, "thickest_mixed_layer_angstrom": 0.0, "contact_atoms": 81, "contact_atoms_over_3.6_angstrom_from_the_semiconductors": 51, "structure_from_the_learned_potential": {"lattice_angstrom": [[8.349, 5.904, 0.0], [-8.349, 5.904, 0.0], [-1.096, -2.623, 41.04]], "species": ["Zr", "Zr", "Zr", "Zr", "Zr", "Zr", "Zr", "Zr", "Zr", "Ru", "Ru", "Ru", "Ru", "Ru", "Ru", "Ru", "Ru", "Ru", "Zr", "Zr", "Zr", "Zr", "Zr", "Zr", "Zr", "Zr", "Zr", "P", "P", "P", "P", "P", "In", "In", "In", "In", "In", "In", "P", "In", "In", "P", "In", "P", "P", "P", "P", "In", "In", "In", "In", "P", "P", "In", "In", "In", "In", "P", "P", "P", "P", "In", "In", "In", "In", "P", "P", "P", "P", "In", "In", "In", "In", "P", "P", "P", "P", "In", "In", "In", "In", "P", "P", "P", "P", "In", "In", "In", "In", "P", "P", "P", "P", "In", "In", "In", "In", "P", "P", "P", "P", "In", "In", "P", "In", "P", "P", "In", "P", "P", "P", "P", "In", "In", "P", "In", "In", "In", "In", "In", "In", "P", "P", "P", "P", "P", "P", "P", "P", "Zr", "Zr", "Zr", "Zr", "Zr", "Zr", "Zr", "Zr", "Zr", "Ru", "Ru", "Ru", "Ru", "Ru", "Ru", "Ru", "Ru", "Ru", "Zr", "Zr", "Zr", "Zr", "Zr", "Zr", "Zr", "Zr", "Zr", "Ru", "Ru", "Ru", "Ru", "Ru", "Ru", "Ru", "Ru", "Ru", "Zr", "Zr", "Zr", "Zr", "Zr", "Zr", "Zr", "Zr", "Zr", "Ru", "Ru", "Ru", "Ru", "Ru", "Ru", "Ru", "Ru", "Ru"], "cartesian_positions_angstrom": [[-0.308, 7.777, -17.172], [-2.156, 5.152, -17.168], [0.623, 3.168, -17.163], [-4.944, 7.11, -17.166], [1.547, 10.407, -17.151], [5.254, 3.838, -17.137], [4.327, 8.43, -17.132], [2.472, 5.804, -17.128], [7.107, 6.457, -17.126], [-4.45, 4.818, -15.555], [2.005, 8.124, -15.55], [-1.7, 2.85, -15.553], [1.071, 0.898, -15.543], [0.139, 5.446, -15.54], [-0.775, 10.074, -15.526], [-2.633, 7.438, -15.532], [2.93, 3.475, -15.524], [4.786, 6.14, -15.484], [-0.307, 7.736, -13.905], [-4.89, 7.003, -13.893], [-2.13, 5.162, -13.881], [0.545, 3.104, -13.875], [1.578, 10.508, -13.848], [5.238, 3.807, -13.817], [2.389, 5.75, -13.802], [4.415, 8.525, -13.804], [7.132, 6.543, -13.74], [2.024, 8.168, -13.016], [-0.748, 10.072, -12.961], [4.758, 6.147, -12.91], [2.87, 3.362, -12.912], [-1.666, 2.987, -12.314], [-2.48, 7.282, -11.745], [0.018, 5.494, -11.65], [-4.506, 5.16, -11.639], [-7.228, 6.504, -11.286], [2.883, 6.289, -10.746], [-2.08, 9.024, -9.58], [0.142, 10.437, -9.57], [-1.997, 3.001, -9.534], [2.015, 2.729, -9.457], [4.022, 4.419, -9.367], [2.063, 8.709, -9.361], [0.081, 4.466, -9.307], [-4.189, 4.296, -9.306], [6.292, 7.368, -7.418], [-2.096, 7.505, -7.395], [0.016, 11.738, -7.354], [-4.142, 5.945, -7.306], [4.179, 5.89, -7.292], [-0.056, 5.972, -7.253], [-6.266, 7.339, -7.247], [2.073, 7.345, -7.206], [-2.087, 8.855, -5.218], [2.087, 2.952, -5.218], [2.087, 8.855, -5.218], [-2.087, 2.952, -5.218], [-4.174, 4.428, -5.218], [0.0, 10.331, -5.218], [0.0, 4.428, -5.218], [4.174, 4.428, -5.218], [0.0, 0.0, -3.131], [4.174, 5.904, -3.131], [-4.174, 5.904, -3.131], [0.0, 5.904, -3.131], [-2.087, 7.38, -3.131], [-6.262, 7.38, -3.131], [2.087, 7.38, -3.131], [6.262, 7.38, -3.131], [2.087, 2.952, -1.044], [-2.087, 2.952, -1.044], [-2.087, 8.855, -1.044], [2.087, 8.855, -1.044], [0.0, 10.331, -1.044], [4.174, 4.428, -1.044], [-4.174, 4.428, -1.044], [0.0, 4.428, -1.044], [4.174, 5.904, 1.044], [0.0, 5.904, 1.044], [-8.349, 5.904, 1.044], [-4.174, 5.904, 1.044], [-6.262, 7.38, 1.044], [6.262, 7.38, 1.044], [-2.087, 7.38, 1.044], [2.087, 7.38, 1.044], [-2.087, 2.952, 3.131], [2.087, 8.855, 3.131], [2.087, 2.952, 3.131], [-2.087, 8.855, 3.131], [4.174, 4.428, 3.131], [0.0, 4.428, 3.131], [0.0, 10.331, 3.131], [-4.174, 4.428, 3.131], [0.0, 5.904, 5.218], [-4.174, 5.904, 5.218], [4.174, 5.904, 5.218], [0.0, 0.0, 5.218], [6.262, 7.38, 5.218], [2.087, 7.38, 5.218], [-6.262, 7.38, 5.218], [-2.087, 7.38, 5.218], [2.079, 8.871, 7.258], [2.074, 2.963, 7.278], [-0.015, 10.334, 7.293], [-2.107, 8.83, 7.305], [4.177, 4.455, 7.309], [-4.169, 4.439, 7.318], [-2.082, 2.946, 7.337], [-0.004, 4.475, 7.385], [6.255, 7.287, 9.429], [2.012, 1.547, 9.418], [2.095, 7.532, 9.442], [-4.309, 5.86, 9.485], [-0.0, 6.025, 9.476], [-2.169, 7.373, 9.461], [4.074, 5.832, 9.505], [-0.003, 11.576, 9.567], [2.569, 3.663, 10.798], [2.289, 9.732, 10.88], [-1.823, 9.496, 10.995], [-1.611, 2.65, 11.594], [0.199, 4.54, 11.702], [2.748, 8.021, 13.113], [-3.654, 4.773, 13.122], [-6.579, 6.85, 13.138], [-1.81, 7.389, 13.141], [3.667, 3.532, 13.178], [5.554, 6.156, 13.189], [0.01, 10.083, 13.261], [-1.284, 5.066, 13.985], [1.285, 3.268, 14.024], [-4.184, 7.091, 14.038], [-6.007, 4.498, 14.045], [-2.329, 9.723, 14.058], [-3.237, 2.523, 14.169], [0.463, 7.728, 14.173], [3.214, 5.804, 14.184], [-0.489, 0.605, 14.185], [-3.684, 4.817, 15.771], [-1.846, 7.41, 15.772], [-6.518, 6.812, 15.777], [0.913, 5.472, 15.787], [-0.936, 2.856, 15.792], [3.652, 3.5, 15.793], [2.777, 8.104, 15.795], [5.524, 6.117, 15.814], [-0.004, 10.052, 15.834], [-4.184, 7.112, 17.366], [-1.396, 5.141, 17.37], [1.374, 3.178, 17.386], [-2.335, 9.728, 17.392], [-6.037, 4.497, 17.387], [0.448, 7.768, 17.429], [-3.254, 2.529, 17.427], [-0.471, 0.552, 17.432], [3.229, 5.792, 17.439], [-0.013, 10.064, 19.026], [-6.504, 6.782, 19.013], [3.698, 3.499, 19.023], [2.77, 8.098, 19.015], [-3.722, 4.819, 19.005], [-1.871, 7.439, 19.01], [5.554, 6.124, 19.023], [-0.94, 2.846, 19.03], [0.914, 5.47, 19.037], [-6.041, 4.492, 20.635], [-4.185, 7.116, 20.637], [-2.33, 9.738, 20.65], [-3.256, 2.524, 20.644], [-1.401, 5.148, 20.633], [0.452, 7.771, 20.652], [-0.473, 0.555, 20.651], [1.381, 3.179, 20.651], [3.235, 5.802, 20.662], [-0.013, 10.064, 22.261], [-6.505, 6.784, 22.279], [3.695, 3.505, 22.289], [2.771, 8.098, 22.257], [-3.723, 4.82, 22.258], [-1.871, 7.444, 22.275], [5.553, 6.128, 22.272], [-0.938, 2.85, 22.268], [0.914, 5.475, 22.282]]}, "structure_relaxed_in_r2scan": {"lattice_angstrom": [[8.349, 5.904, 0.0], [-8.349, 5.904, 0.0], [-1.081, -2.598, 40.966]], "species": ["Zr", "Zr", "Zr", "Zr", "Zr", "Zr", "Zr", "Zr", "Zr", "Ru", "Ru", "Ru", "Ru", "Ru", "Ru", "Ru", "Ru", "Ru", "Zr", "Zr", "Zr", "Zr", "Zr", "Zr", "Zr", "Zr", "Zr", "P", "P", "P", "P", "P", "In", "In", "In", "In", "In", "In", "P", "In", "In", "P", "In", "P", "P", "P", "P", "In", "In", "In", "In", "P", "P", "In", "In", "In", "In", "P", "P", "P", "P", "In", "In", "In", "In", "P", "P", "P", "P", "In", "In", "In", "In", "P", "P", "P", "P", "In", "In", "In", "In", "P", "P", "P", "P", "In", "In", "In", "In", "P", "P", "P", "P", "In", "In", "In", "In", "P", "P", "P", "P", "In", "In", "P", "In", "P", "P", "In", "P", "P", "P", "P", "In", "In", "P", "In", "In", "In", "In", "In", "In", "P", "P", "P", "P", "P", "P", "P", "P", "Zr", "Zr", "Zr", "Zr", "Zr", "Zr", "Zr", "Zr", "Zr", "Ru", "Ru", "Ru", "Ru", "Ru", "Ru", "Ru", "Ru", "Ru", "Zr", "Zr", "Zr", "Zr", "Zr", "Zr", "Zr", "Zr", "Zr", "Ru", "Ru", "Ru", "Ru", "Ru", "Ru", "Ru", "Ru", "Ru", "Zr", "Zr", "Zr", "Zr", "Zr", "Zr", "Zr", "Zr", "Zr", "Ru", "Ru", "Ru", "Ru", "Ru", "Ru", "Ru", "Ru", "Ru"], "cartesian_positions_angstrom": [[-0.31, 7.775, -17.131], [-2.16, 5.154, -17.14], [0.616, 3.172, -17.119], [-4.942, 7.114, -17.141], [1.536, 10.407, -17.104], [5.248, 3.842, -17.096], [4.327, 8.43, -17.095], [2.466, 5.809, -17.063], [7.098, 6.456, -17.065], [-4.451, 4.807, -15.548], [2.01, 8.143, -15.57], [-1.704, 2.885, -15.564], [1.074, 0.885, -15.53], [0.138, 5.45, -15.532], [-0.78, 10.058, -15.554], [-2.637, 7.429, -15.528], [2.922, 3.453, -15.548], [4.778, 6.146, -15.487], [-0.306, 7.719, -13.912], [-4.888, 7.0, -13.923], [-2.119, 5.099, -13.89], [0.518, 3.068, -13.865], [1.551, 10.512, -13.838], [5.215, 3.82, -13.844], [2.376, 5.75, -13.801], [4.421, 8.495, -13.815], [7.094, 6.537, -13.695], [2.03, 8.183, -13.036], [-0.778, 10.051, -13.007], [4.734, 6.124, -12.868], [2.849, 3.343, -12.945], [-1.696, 2.947, -12.276], [-2.478, 7.283, -11.747], [0.071, 5.521, -11.637], [-4.516, 5.18, -11.636], [-7.235, 6.606, -11.325], [2.895, 6.334, -10.729], [-2.066, 9.033, -9.568], [0.141, 10.437, -9.608], [-1.999, 2.989, -9.546], [2.015, 2.754, -9.434], [4.034, 4.416, -9.409], [2.071, 8.738, -9.335], [0.065, 4.475, -9.308], [-4.181, 4.315, -9.316], [6.282, 7.363, -7.416], [-2.092, 7.499, -7.4], [0.005, 11.721, -7.371], [-4.144, 5.951, -7.305], [4.177, 5.873, -7.307], [-0.047, 5.975, -7.252], [-6.279, 7.33, -7.249], [2.08, 7.347, -7.202], [-2.087, 8.855, -5.218], [2.087, 2.952, -5.218], [2.087, 8.855, -5.218], [-2.087, 2.952, -5.218], [-4.174, 4.428, -5.218], [0.0, 10.331, -5.218], [0.0, 4.428, -5.218], [4.174, 4.428, -5.218], [0.0, 0.0, -3.131], [4.174, 5.904, -3.131], [-4.174, 5.904, -3.131], [0.0, 5.904, -3.131], [-2.087, 7.38, -3.131], [-6.262, 7.38, -3.131], [2.087, 7.38, -3.131], [6.262, 7.38, -3.131], [2.087, 2.952, -1.044], [-2.087, 2.952, -1.044], [-2.087, 8.855, -1.044], [2.087, 8.855, -1.044], [0.0, 10.331, -1.044], [4.174, 4.428, -1.044], [-4.174, 4.428, -1.044], [0.0, 4.428, -1.044], [4.174, 5.904, 1.044], [0.0, 5.904, 1.044], [-8.349, 5.904, 1.044], [-4.174, 5.904, 1.044], [-6.262, 7.38, 1.044], [6.262, 7.38, 1.044], [-2.087, 7.38, 1.044], [2.087, 7.38, 1.044], [-2.087, 2.952, 3.131], [2.087, 8.855, 3.131], [2.087, 2.952, 3.131], [-2.087, 8.855, 3.131], [4.174, 4.428, 3.131], [0.0, 4.428, 3.131], [0.0, 10.331, 3.131], [-4.174, 4.428, 3.131], [0.0, 5.904, 5.218], [-4.174, 5.904, 5.218], [4.174, 5.904, 5.218], [0.0, 0.0, 5.218], [6.262, 7.38, 5.218], [2.087, 7.38, 5.218], [-6.262, 7.38, 5.218], [-2.087, 7.38, 5.218], [2.071, 8.855, 7.272], [2.07, 2.934, 7.29], [-0.007, 10.336, 7.305], [-2.089, 8.819, 7.315], [4.169, 4.412, 7.282], [-4.163, 4.418, 7.316], [-2.073, 2.913, 7.346], [-0.005, 4.457, 7.398], [6.252, 7.189, 9.383], [2.029, 1.522, 9.448], [2.07, 7.509, 9.453], [-4.284, 5.862, 9.459], [-0.011, 5.988, 9.516], [-2.158, 7.373, 9.487], [4.035, 5.823, 9.445], [0.04, 11.561, 9.608], [2.488, 3.701, 10.769], [2.312, 9.71, 10.869], [-1.895, 9.493, 11.03], [-1.992, 2.74, 11.462], [0.073, 4.376, 11.707], [2.768, 8.07, 13.091], [-3.644, 4.868, 13.252], [-6.564, 6.908, 13.219], [-1.79, 7.428, 13.204], [3.654, 3.626, 13.17], [5.609, 6.235, 13.236], [0.027, 10.11, 13.316], [-1.253, 5.118, 14.016], [1.261, 3.338, 14.027], [-4.183, 7.173, 14.097], [-5.99, 4.554, 14.065], [-2.322, 9.774, 14.025], [-3.216, 2.597, 14.161], [0.493, 7.773, 14.216], [3.261, 5.878, 14.234], [-0.458, 0.615, 14.253], [-3.713, 4.904, 15.854], [-1.833, 7.457, 15.837], [-6.503, 6.865, 15.844], [0.935, 5.507, 15.824], [-0.908, 2.9, 15.809], [3.672, 3.548, 15.828], [2.774, 8.14, 15.834], [5.567, 6.158, 15.868], [0.014, 10.097, 15.874], [-4.178, 7.157, 17.378], [-1.401, 5.183, 17.362], [1.384, 3.226, 17.378], [-2.314, 9.767, 17.354], [-6.026, 4.536, 17.365], [0.457, 7.8, 17.434], [-3.246, 2.569, 17.378], [-0.458, 0.596, 17.443], [3.256, 5.833, 17.435], [-0.003, 10.091, 19.028], [-6.491, 6.821, 19.023], [3.711, 3.533, 19.025], [2.78, 8.133, 19.016], [-3.712, 4.848, 19.021], [-1.862, 7.474, 19.019], [5.562, 6.157, 19.027], [-0.929, 2.886, 19.031], [0.924, 5.5, 19.04], [-6.032, 4.515, 20.606], [-4.18, 7.137, 20.623], [-2.324, 9.757, 20.628], [-3.248, 2.541, 20.609], [-1.395, 5.169, 20.612], [0.458, 7.792, 20.639], [-0.468, 0.573, 20.635], [1.387, 3.198, 20.639], [3.244, 5.821, 20.646], [-0.011, 10.089, 22.223], [-6.495, 6.814, 22.233], [3.706, 3.527, 22.256], [2.777, 8.125, 22.215], [-3.711, 4.843, 22.222], [-1.862, 7.473, 22.233], [5.56, 6.142, 22.221], [-0.922, 2.872, 22.228], [0.924, 5.499, 22.238]]}}, {"contact_face": "(210)", "contact_strains_percent": [4.6, -0.8], "area_angstrom2": 73.9, "formula": "In37P39Ru23Zr28", "electron_barrier_eV": 0.18, "hole_barrier_eV": 1.16, "interface_energy_J_per_m2": 0.37, "rough_electron_barriers_at_the_semiconductors_upper_and_lower_faces_from_the_field_in_its_middle_eV": [0.25, 0.1], "k_mesh": [4, 4, 1], "largest_force_eV_per_angstrom": 0.1, "relaxation_settled": true, "thickest_mixed_layer_angstrom": 3.1, "contact_atoms": 51, "contact_atoms_over_3.6_angstrom_from_the_semiconductors": 23, "structure_from_the_learned_potential": {"lattice_angstrom": [[4.174, 5.904, 0.0], [-8.349, 5.904, 0.0], [-1.139, 2.069, 38.059]], "species": ["Zr", "Zr", "Zr", "Ru", "Ru", "Ru", "P", "Zr", "Zr", "Zr", "Ru", "Ru", "Zr", "Zr", "Zr", "P", "P", "P", "In", "In", "P", "In", "P", "In", "P", "In", "P", "P", "In", "In", "P", "P", "In", "P", "In", "In", "In", "In", "In", "P", "P", "P", "In", "In", "In", "P", "P", "P", "In", "In", "In", "P", "P", "P", "In", "In", "In", "P", "P", "P", "In", "In", "In", "P", "P", "P", "In", "In", "In", "P", "P", "P", "P", "In", "In", "P", "In", "P", "In", "In", "In", "P", "P", "Zr", "P", "In", "In", "Zr", "P", "P", "Zr", "P", "Zr", "In", "Ru", "Ru", "Ru", "Zr", "Zr", "Zr", "Ru", "Ru", "Ru", "Zr", "Zr", "Zr", "Ru", "Ru", "Ru", "Zr", "Zr", "Zr", "Ru", "Ru", "Ru", "Zr", "Zr", "Zr", "Ru", "Ru", "Ru", "Zr", "Zr", "Zr", "Ru", "Ru", "Ru"], "cartesian_positions_angstrom": [[-0.468, 6.676, -16.576], [-3.402, 8.74, -16.593], [2.208, 4.719, -16.587], [-7.701, 5.51, -15.753], [-4.911, 3.518, -15.727], [-2.09, 1.544, -15.69], [-2.408, 7.031, -14.864], [-2.17, 4.356, -14.802], [0.577, 2.345, -14.833], [-5.04, 6.375, -14.794], [-5.207, 9.129, -14.576], [0.438, 5.098, -14.533], [2.772, 5.566, -13.478], [0.029, 7.569, -13.464], [-2.765, 9.294, -13.445], [-4.422, 4.216, -13.398], [-7.238, 5.992, -13.397], [-1.574, 2.306, -13.325], [-5.724, 8.192, -12.148], [-0.188, 4.928, -11.95], [-1.843, 7.454, -11.542], [-3.968, 6.017, -11.485], [1.926, 7.231, -11.451], [0.345, 0.593, -10.846], [-0.062, 4.425, -9.44], [-2.01, 8.87, -9.441], [-4.142, 4.501, -9.429], [-4.159, 10.29, -9.384], [1.988, 2.914, -9.408], [-2.133, 2.941, -9.334], [-2.079, 7.425, -7.333], [-6.25, 7.374, -7.311], [-0.038, 5.92, -7.309], [2.089, 7.332, -7.3], [-4.144, 5.927, -7.291], [-4.151, 11.771, -7.286], [-2.087, 8.855, -5.218], [-6.262, 8.855, -5.218], [-2.087, 2.952, -5.218], [-4.174, 4.428, -5.218], [-4.174, 10.331, -5.218], [0.0, 4.428, -5.218], [-4.174, 5.904, -3.131], [-4.174, 11.807, -3.131], [0.0, 5.904, -3.131], [-2.087, 7.38, -3.131], [-6.262, 7.38, -3.131], [2.087, 7.38, -3.131], [-2.087, 8.855, -1.044], [-6.262, 8.855, -1.044], [-2.087, 2.952, -1.044], [-4.174, 4.428, -1.044], [-4.174, 10.331, -1.044], [0.0, 4.428, -1.044], [-4.174, 5.904, 1.044], [-8.349, 5.904, 1.044], [0.0, 5.904, 1.044], [-2.087, 7.38, 1.044], [-6.262, 7.38, 1.044], [2.087, 7.38, 1.044], [-2.087, 8.855, 3.131], [-6.262, 8.855, 3.131], [-2.087, 2.952, 3.131], [-4.174, 4.428, 3.131], [-4.174, 10.331, 3.131], [0.0, 4.428, 3.131], [-4.174, 5.904, 5.218], [-8.349, 5.904, 5.218], [0.0, 5.904, 5.218], [-2.087, 7.38, 5.218], [-6.262, 7.38, 5.218], [2.087, 7.38, 5.218], [-4.126, 4.388, 7.223], [-2.078, 8.884, 7.261], [-1.941, 2.928, 7.272], [-4.198, 10.277, 7.273], [-6.294, 8.786, 7.428], [0.054, 4.534, 7.477], [-0.108, 0.119, 9.198], [-4.246, 5.845, 9.305], [1.426, 7.176, 9.387], [-2.195, 7.612, 9.51], [-6.307, 7.32, 9.698], [-1.007, 5.34, 9.792], [-2.961, 3.833, 10.562], [2.381, 4.662, 11.229], [-3.738, 8.654, 11.389], [-0.52, 8.149, 11.556], [-0.03, 5.617, 12.102], [-6.406, 4.758, 12.546], [-6.623, 7.424, 12.558], [-0.824, 1.044, 12.655], [-1.492, 3.485, 12.728], [-3.945, 5.356, 12.928], [1.1, 4.101, 13.627], [-1.519, 6.128, 13.819], [-4.304, 7.898, 13.865], [-4.482, 10.716, 14.144], [1.137, 6.86, 14.229], [-1.722, 8.794, 14.391], [-0.379, 1.71, 14.985], [-6.057, 5.635, 15.038], [-3.191, 3.634, 15.038], [-6.16, 8.381, 15.736], [-0.584, 4.45, 15.785], [-3.4, 6.372, 15.839], [2.09, 5.249, 16.426], [-0.708, 7.223, 16.538], [-3.493, 9.188, 16.525], [-2.242, 2.077, 17.209], [-5.04, 4.045, 17.28], [-7.819, 6.012, 17.173], [0.397, 2.871, 17.923], [-2.392, 4.828, 17.964], [-5.177, 6.813, 17.991], [0.242, 5.61, 18.638], [-2.537, 7.582, 18.682], [-5.324, 9.557, 18.636], [2.891, 6.415, 19.362], [0.125, 8.381, 19.405], [-2.672, 10.351, 19.423], [-1.398, 3.292, 20.168], [-4.171, 5.27, 20.215], [-6.964, 7.239, 20.179], [1.201, 4.021, 20.842], [-1.578, 5.978, 20.868], [-4.342, 8.001, 20.953]]}, "structure_relaxed_in_r2scan": {"lattice_angstrom": [[4.174, 5.904, 0.0], [-8.349, 5.904, 0.0], [-1.104, 2.054, 38.051]], "species": ["Zr", "Zr", "Zr", "Ru", "Ru", "Ru", "P", "Zr", "Zr", "Zr", "Ru", "Ru", "Zr", "Zr", "Zr", "P", "P", "P", "In", "In", "P", "In", "P", "In", "P", "In", "P", "P", "In", "In", "P", "P", "In", "P", "In", "In", "In", "In", "In", "P", "P", "P", "In", "In", "In", "P", "P", "P", "In", "In", "In", "P", "P", "P", "In", "In", "In", "P", "P", "P", "In", "In", "In", "P", "P", "P", "In", "In", "In", "P", "P", "P", "P", "In", "In", "P", "In", "P", "In", "In", "In", "P", "P", "Zr", "P", "In", "In", "Zr", "P", "P", "Zr", "P", "Zr", "In", "Ru", "Ru", "Ru", "Zr", "Zr", "Zr", "Ru", "Ru", "Ru", "Zr", "Zr", "Zr", "Ru", "Ru", "Ru", "Zr", "Zr", "Zr", "Ru", "Ru", "Ru", "Zr", "Zr", "Zr", "Ru", "Ru", "Ru", "Zr", "Zr", "Zr", "Ru", "Ru", "Ru"], "cartesian_positions_angstrom": [[-0.478, 6.687, -16.599], [-3.394, 8.732, -16.627], [2.191, 4.727, -16.612], [-7.738, 5.509, -15.828], [-4.927, 3.525, -15.816], [-2.123, 1.491, -15.765], [-2.451, 6.957, -14.85], [-2.194, 4.323, -14.828], [0.544, 2.318, -14.879], [-5.043, 6.396, -14.734], [-5.216, 9.141, -14.69], [0.347, 5.063, -14.531], [2.727, 5.527, -13.507], [0.01, 7.595, -13.521], [-2.768, 9.29, -13.53], [-4.438, 4.215, -13.445], [-7.273, 6.004, -13.436], [-1.603, 2.263, -13.395], [-5.684, 8.359, -12.191], [-0.17, 5.192, -11.812], [-1.904, 7.493, -11.577], [-4.06, 6.075, -11.523], [1.978, 7.235, -11.48], [0.401, 0.551, -10.844], [-0.051, 4.408, -9.404], [-2.007, 8.853, -9.424], [-4.156, 4.516, -9.456], [-4.136, 10.288, -9.328], [2.043, 2.936, -9.459], [-2.14, 2.95, -9.362], [-2.07, 7.404, -7.31], [-6.245, 7.4, -7.322], [-0.014, 5.916, -7.309], [2.101, 7.348, -7.308], [-4.156, 5.921, -7.309], [-4.125, 11.783, -7.278], [-2.087, 8.855, -5.218], [-6.262, 8.855, -5.218], [-2.087, 2.952, -5.218], [-4.174, 4.428, -5.218], [-4.174, 10.331, -5.218], [0.0, 4.428, -5.218], [-4.174, 5.904, -3.131], [-4.174, 11.807, -3.131], [0.0, 5.904, -3.131], [-2.087, 7.38, -3.131], [-6.262, 7.38, -3.131], [2.087, 7.38, -3.131], [-2.087, 8.855, -1.044], [-6.262, 8.855, -1.044], [-2.087, 2.952, -1.044], [-4.174, 4.428, -1.044], [-4.174, 10.331, -1.044], [0.0, 4.428, -1.044], [-4.174, 5.904, 1.044], [-8.349, 5.904, 1.044], [0.0, 5.904, 1.044], [-2.087, 7.38, 1.044], [-6.262, 7.38, 1.044], [2.087, 7.38, 1.044], [-2.087, 8.855, 3.131], [-6.262, 8.855, 3.131], [-2.087, 2.952, 3.131], [-4.174, 4.428, 3.131], [-4.174, 10.331, 3.131], [0.0, 4.428, 3.131], [-4.174, 5.904, 5.218], [-8.349, 5.904, 5.218], [0.0, 5.904, 5.218], [-2.087, 7.38, 5.218], [-6.262, 7.38, 5.218], [2.087, 7.38, 5.218], [-4.166, 4.404, 7.216], [-2.132, 8.915, 7.266], [-2.033, 2.92, 7.327], [-4.265, 10.285, 7.278], [-6.355, 8.765, 7.418], [0.004, 4.525, 7.432], [-0.034, -0.334, 9.576], [-4.21, 5.905, 9.267], [1.657, 7.151, 9.575], [-2.187, 7.653, 9.542], [-6.363, 7.231, 9.707], [-0.923, 5.403, 9.779], [-2.916, 3.946, 10.612], [1.769, 4.114, 10.837], [-3.799, 8.884, 11.34], [-0.465, 8.187, 11.581], [-0.034, 5.72, 12.164], [-6.254, 4.767, 12.559], [-6.579, 7.38, 12.602], [-0.779, 1.059, 12.682], [-1.387, 3.502, 12.698], [-3.823, 5.452, 12.903], [1.202, 4.134, 13.666], [-1.457, 6.181, 13.924], [-4.265, 8.015, 13.863], [-4.411, 10.767, 14.107], [1.206, 6.902, 14.221], [-1.649, 8.823, 14.423], [-0.306, 1.767, 15.038], [-5.973, 5.661, 15.065], [-3.141, 3.666, 15.077], [-6.118, 8.424, 15.731], [-0.538, 4.46, 15.778], [-3.375, 6.4, 15.832], [2.136, 5.273, 16.452], [-0.669, 7.244, 16.57], [-3.459, 9.199, 16.542], [-2.204, 2.092, 17.195], [-5.0, 4.067, 17.292], [-7.78, 6.037, 17.154], [0.438, 2.881, 17.943], [-2.362, 4.843, 17.976], [-5.15, 6.828, 17.991], [0.272, 5.617, 18.62], [-2.508, 7.588, 18.657], [-5.294, 9.577, 18.614], [2.937, 6.432, 19.322], [0.17, 8.396, 19.37], [-2.624, 10.38, 19.373], [-1.364, 3.287, 20.155], [-4.143, 5.284, 20.208], [-6.934, 7.262, 20.187], [1.224, 4.034, 20.79], [-1.541, 5.98, 20.828], [-4.285, 8.019, 20.869]]}}], "notes_on_the_results": {"notes": ["in cells 1, 2 and 3 the two interfaces together are rich in the semiconductor's anions, as the search could choose among a face's endings and add atoms; a real contact with fewer to draw on could have another barrier", "the chemical potentials given are in the middle of the range that the two crystals allow; the search could add or remove atoms at those, as if from a reservoir, and the interface energy includes what that gained; had the two crystals been their only source, with pure elements left over, the same cells would give about 0.9 J/m², or less if those elements reacted in turn", "at electron barriers under 0.09 eV the Fermi level is inside r²SCAN's own conduction band, whose electrons may hold the barrier up", "in 3 of its 4 cells the two crystals have mixed, so the interface isn't abrupt: the barrier there is that of the mixed layer found, and not of the contact's own crystal and face, and the interface energy includes the heat of that reaction, as far as this thin cell and short search let it go"]}, "run_times": ["structure search with the learned potential PET-MAD, 5 runs (82 to 189 atoms): 484 to 928 s each on 16 vCPUs (AMD EPYC).", "r²SCAN relaxation in our DFT code, 4 runs (82 to 189 atoms): 264 to 786 s each on 16 vCPUs (AMD EPYC, Intel Xeon).", "r²SCAN single point in our DFT code (189 atoms): 292 s on 60 vCPUs (AMD EPYC).", "r²SCAN single point in our DFT code, 2 runs (82 to 127 atoms): 60 to 275 s each on 16 vCPUs (AMD EPYC, Intel Xeon).", "r²SCAN single point in our DFT code (183 atoms): 207 s on 60 vCPUs (AMD EPYC)."]}